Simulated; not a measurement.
{"material": "amorphous Si₀.₉Al₀.₁O₁.₁₉N₀.₅₁ on 4H-SiC", "family": "amorphous insulators on GaN and silicon carbide", "design": {"channel": "4H-SiC", "host": "Si", "guest": "Al", "share": 0.1, "nitrogen": 0.3}, "what": "one periodic stack of amorphous Si₀.₉Al₀.₁O₁.₁₉N₀.₅₁ and 4H-SiC(0001), with two interfaces", "formula": "Al4C120H24N24O56Si157", "method": "Quenched from the melt with the learned potential PET-MAD, and partly relaxed in r²SCAN with the channel's inner planes held. The barriers use this stack's line-up, HSE06 edges for the channel, and dielectric-dependent PBE0 edges for the vibrating glass. The channel is two mirrored halves, whose backs are capped with hydrogen and face each other across a gap.", "check_against_measurements": {"summary": "Barriers for holes were compared with 18 photoemission values from three groups, mostly of simple oxides on GaN. A change of insulator within one group's values was 0.63 eV off, against 1.03 eV for predicting no change, but among the metal oxides alone it was hardly better than predicting no change. Barriers for electrons failed the same check (1.6 eV off, no better than no change), and oxynitrides, the interface's own dipole and the other properties are unchecked.", "properties": {"barrier for holes": {"bar": "missed, with an error in a change of 0.63 eV, where 0.5 was allowed and predicting no change gives 1.03", "least_change_taken_as_resolved": "0.65 eV"}}, "failed": {"barrier for electrons": "an error in a change of 1.63 eV, against a bar of 0.50 and 1.60 for predicting no change"}}, "known_limit": "Against 12 measured cases on GaN and SiC, ten of this method's conduction edges were within about 0.8 eV, as often high as low. MgO's was about 3 eV too low, and that of an oxide of Al and Ti 1.5 eV too high. So a change in the barrier for electrons between insulators was no better than predicting none.", "caveats": ["By our own rule, a cell is partly crystallised if its cations' strongest Bragg peak is over half a perfect crystal's. Glassy ones have 0.15 to 0.4 of it, and some lie between.", "The hybrid's gaps of these glasses can miss those of real films by about 2 eV either way. Silica's is 9.9 eV against a measured 8.9 (Afanas'ev and Stesmans, 2000), and MgO's barriers on GaN are 2.3 eV for holes and 0.1 for electrons, against a measured 1.2 and 2.8 (Supardan and colleagues, 2019)."], "against_photoemission": "This very pair wasn't compared. In the check's SiO₂ on 4H-SiC, the insulator's conduction edge over the channel's valence edge is 0.13 eV above one group's measured value, and the barrier for holes is 0.88 eV above one group's measured value. Nitrogen moves the valence edge, and this design may miss by another amount.", "quench_ps": 13.8, "partly_crystallised": false, "strongest_bragg_peak_of_the_cations": 0.247, "barriers_ev": {"electrons": 2.34, "holes": 1.629}, "r2scan_gap_at_one_k_point_ev": 1.237, "largest_force_left_ev_angstrom": 0.101, "structure_from_learned_potential": {"lattice_angstrom": [[9.228, 5.328, 0.0], [-9.228, 5.328, 0.0], [0.0, 0.0, 44.988]], "sites_fractional": [["Si", 0.0049, 0.5018, 0.6068], ["Si", 0.1714, 0.8348, 0.6089], ["Si", 0.0055, 0.0009, 0.6082], ["Si", 0.1623, 0.3327, 0.6103], ["Si", 0.3351, 0.67, 0.6083], ["Si", 0.3345, 0.1678, 0.6136], ["Si", 0.5007, 0.5043, 0.6107], ["Si", 0.6665, 0.8313, 0.6074], ["Si", 0.5176, 0.0164, 0.6109], ["Si", 0.6769, 0.3412, 0.6055], ["Si", 0.8428, 0.6685, 0.6083], ["Si", 0.8363, 0.1594, 0.6055], ["C", 0.1719, 0.6702, 0.594], ["C", 0.3416, 0.0053, 0.5983], ["C", 0.1722, 0.1707, 0.5961], ["C", 0.3331, 0.5006, 0.5961], ["C", 0.5038, 0.8396, 0.5959], ["C", 0.5009, 0.3358, 0.5975], ["C", 0.6702, 0.6663, 0.5966], ["C", 0.835, 0.9924, 0.5933], ["C", 0.6749, 0.1722, 0.593], ["C", 0.841, 0.506, 0.5926], ["C", 0.0061, 0.8363, 0.5945], ["C", 0.0003, 0.3321, 0.5945], ["Si", 0.1677, 0.6675, 0.5525], ["Si", 0.335, 0.0014, 0.5543], ["Si", 0.1685, 0.1678, 0.5537], ["Si", 0.3328, 0.4993, 0.5536], ["Si", 0.5005, 0.8351, 0.5532], ["Si", 0.4985, 0.3334, 0.554], ["Si", 0.6673, 0.6666, 0.5533], ["Si", 0.8333, 0.9978, 0.552], ["Si", 0.6676, 0.1672, 0.552], ["Si", 0.8349, 0.5013, 0.5519], ["Si", 0.0011, 0.8339, 0.5528], ["Si", 0.0002, 0.3333, 0.5526], ["C", 0.1667, 0.5, 0.5393], ["C", 0.3333, 0.8333, 0.5393], ["C", 0.1667, 1.0, 0.5393], ["C", 0.3333, 0.3333, 0.5393], ["C", 0.5, 0.6667, 0.5393], ["C", 0.5, 0.1667, 0.5393], ["C", 0.6667, 0.5, 0.5393], ["C", 0.8333, 0.8333, 0.5393], ["C", 0.6667, 1.0, 0.5393], ["C", 0.8333, 0.3333, 0.5393], ["C", 0.0, 0.6667, 0.5393], ["C", 0.0, 0.1667, 0.5393], ["Si", 0.1667, 0.5, 0.4972], ["Si", 0.3333, 0.8333, 0.4972], ["Si", 0.1667, 1.0, 0.4972], ["Si", 0.3333, 0.3333, 0.4972], ["Si", 0.5, 0.6667, 0.4972], ["Si", 0.5, 0.1667, 0.4972], ["Si", 0.6667, 0.5, 0.4972], ["Si", 0.8333, 0.8333, 0.4972], ["Si", 0.6667, 1.0, 0.4972], ["Si", 0.8333, 0.3333, 0.4972], ["Si", 0.0, 0.6667, 0.4972], ["Si", 0.0, 0.1667, 0.4972], ["C", 0.1667, 0.6667, 0.4832], ["C", 0.3333, 0.0, 0.4832], ["C", 0.1667, 0.1667, 0.4832], ["C", 0.3333, 0.5, 0.4832], ["C", 0.5, 0.8333, 0.4832], ["C", 0.5, 0.3333, 0.4832], ["C", 0.6667, 0.6667, 0.4832], ["C", 0.8333, 0.0, 0.4832], ["C", 0.6667, 0.1667, 0.4832], ["C", 0.8333, 0.5, 0.4832], ["C", 0.0, 0.8333, 0.4832], ["C", 0.0, 0.3333, 0.4832], ["Si", 0.1667, 0.6667, 0.4412], ["Si", 0.3333, 0.0, 0.4412], ["Si", 0.1667, 0.1667, 0.4412], ["Si", 0.3333, 0.5, 0.4412], ["Si", 0.5, 0.8333, 0.4412], ["Si", 0.5, 0.3333, 0.4412], ["Si", 0.6667, 0.6667, 0.4412], ["Si", 0.8333, 0.0, 0.4412], ["Si", 0.6667, 0.1667, 0.4412], ["Si", 0.8333, 0.5, 0.4412], ["Si", 0.0, 0.8333, 0.4412], ["Si", 0.0, 0.3333, 0.4412], ["C", 1.0, 0.5, 0.4274], ["C", 0.1667, 0.8333, 0.4274], ["C", 0.0, 0.0, 0.4274], ["C", 0.1667, 0.3333, 0.4274], ["C", 0.3333, 0.6667, 0.4274], ["C", 0.3333, 0.1667, 0.4274], ["C", 0.5, 0.5, 0.4274], ["C", 0.6667, 0.8333, 0.4274], ["C", 0.5, 1.0, 0.4274], ["C", 0.6667, 0.3333, 0.4274], ["C", 0.8333, 0.6667, 0.4274], ["C", 0.8333, 0.1667, 0.4274], ["Si", 1.0, 0.5, 0.3853], ["Si", 0.1667, 0.8333, 0.3853], ["Si", 0.0, 0.0, 0.3853], ["Si", 0.1667, 0.3333, 0.3853], ["Si", 0.3333, 0.6667, 0.3853], ["Si", 0.3333, 0.1667, 0.3853], ["Si", 0.5, 0.5, 0.3853], ["Si", 0.6667, 0.8333, 0.3853], ["Si", 0.5, 1.0, 0.3853], ["Si", 0.6667, 0.3333, 0.3853], ["Si", 0.8333, 0.6667, 0.3853], ["Si", 0.8333, 0.1667, 0.3853], ["C", 0.1667, 0.6667, 0.3713], ["C", 0.3333, 0.0, 0.3713], ["C", 0.1667, 0.1667, 0.3713], ["C", 0.3333, 0.5, 0.3713], ["C", 0.5, 0.8333, 0.3713], ["C", 0.5, 0.3333, 0.3713], ["C", 0.6667, 0.6667, 0.3713], ["C", 0.8333, 0.0, 0.3713], ["C", 0.6667, 0.1667, 0.3713], ["C", 0.8333, 0.5, 0.3713], ["C", 0.0, 0.8333, 0.3713], ["C", 0.0, 0.3333, 0.3713], ["H", 0.1667, 0.6667, 0.3475], ["H", 0.3333, 0.0, 0.3475], ["H", 0.1667, 0.1667, 0.3475], ["H", 0.3333, 0.5, 0.3475], ["H", 0.5, 0.8333, 0.3475], ["H", 0.5, 0.3333, 0.3475], ["H", 0.6667, 0.6667, 0.3475], ["H", 0.8333, 0.0, 0.3475], ["H", 0.6667, 0.1667, 0.3475], ["H", 0.8333, 0.5, 0.3475], ["H", 0.0, 0.8333, 0.3475], ["H", 0.0, 0.3333, 0.3475], ["Si", 0.0028, 0.5054, 0.0006], ["Si", 0.1589, 0.8439, 0.9997], ["Si", 0.9888, 0.9993, 0.9987], ["Si", 0.1609, 0.3332, 0.9974], ["Si", 0.3278, 0.6708, 0.0001], ["Si", 0.3387, 0.1748, 0.9971], ["Si", 0.5036, 0.5072, 0.0007], ["Si", 0.6596, 0.8354, 0.0004], ["Si", 0.4953, 0.9986, 0.9995], ["Si", 0.6662, 0.3384, 0.0013], ["Si", 0.8368, 0.6719, 0.9997], ["Si", 0.8308, 0.1675, 0.9995], ["C", 0.1642, 0.6751, 0.0142], ["C", 0.332, 0.0057, 0.0124], ["C", 0.1646, 0.1663, 0.0113], ["C", 0.3305, 0.5014, 0.0124], ["C", 0.4948, 0.8336, 0.015], ["C", 0.4995, 0.3375, 0.0144], ["C", 0.669, 0.6721, 0.014], ["C", 0.8281, 0.0019, 0.0147], ["C", 0.6637, 0.1685, 0.0127], ["C", 0.8342, 0.5032, 0.0141], ["C", 0.9942, 0.8378, 0.0148], ["C", 0.9978, 0.3347, 0.0133], ["Si", 0.1665, 0.6687, 0.056], ["Si", 0.333, 0.0011, 0.0553], ["Si", 0.1664, 0.1664, 0.0547], ["Si", 0.3326, 0.4999, 0.0553], ["Si", 0.499, 0.8331, 0.0563], ["Si", 0.4993, 0.3336, 0.0561], ["Si", 0.6675, 0.668, 0.056], ["Si", 0.8327, 0.0002, 0.0561], ["Si", 0.6662, 0.1667, 0.0556], ["Si", 0.8337, 0.5008, 0.0561], ["Si", 0.9985, 0.8341, 0.0562], ["Si", 0.9999, 0.3332, 0.0556], ["C", 0.1667, 0.5, 0.0698], ["C", 0.3333, 0.8333, 0.0698], ["C", 0.1667, 1.0, 0.0698], ["C", 0.3333, 0.3333, 0.0698], ["C", 0.5, 0.6667, 0.0698], ["C", 0.5, 0.1667, 0.0698], ["C", 0.6667, 0.5, 0.0698], ["C", 0.8333, 0.8333, 0.0698], ["C", 0.6667, 1.0, 0.0698], ["C", 0.8333, 0.3333, 0.0698], ["C", 0.0, 0.6667, 0.0698], ["C", 0.0, 0.1667, 0.0698], ["Si", 0.1667, 0.5, 0.1119], ["Si", 0.3333, 0.8333, 0.1119], ["Si", 0.1667, 1.0, 0.1119], ["Si", 0.3333, 0.3333, 0.1119], ["Si", 0.5, 0.6667, 0.1119], ["Si", 0.5, 0.1667, 0.1119], ["Si", 0.6667, 0.5, 0.1119], ["Si", 0.8333, 0.8333, 0.1119], ["Si", 0.6667, 1.0, 0.1119], ["Si", 0.8333, 0.3333, 0.1119], ["Si", 0.0, 0.6667, 0.1119], ["Si", 0.0, 0.1667, 0.1119], ["C", 0.1667, 0.6667, 0.126], ["C", 0.3333, 0.0, 0.126], ["C", 0.1667, 0.1667, 0.126], ["C", 0.3333, 0.5, 0.126], ["C", 0.5, 0.8333, 0.126], ["C", 0.5, 0.3333, 0.126], ["C", 0.6667, 0.6667, 0.126], ["C", 0.8333, 0.0, 0.126], ["C", 0.6667, 0.1667, 0.126], ["C", 0.8333, 0.5, 0.126], ["C", 0.0, 0.8333, 0.126], ["C", 0.0, 0.3333, 0.126], ["Si", 0.1667, 0.6667, 0.1679], ["Si", 0.3333, 0.0, 0.1679], ["Si", 0.1667, 0.1667, 0.1679], ["Si", 0.3333, 0.5, 0.1679], ["Si", 0.5, 0.8333, 0.1679], ["Si", 0.5, 0.3333, 0.1679], ["Si", 0.6667, 0.6667, 0.1679], ["Si", 0.8333, 0.0, 0.1679], ["Si", 0.6667, 0.1667, 0.1679], ["Si", 0.8333, 0.5, 0.1679], ["Si", 0.0, 0.8333, 0.1679], ["Si", 0.0, 0.3333, 0.1679], ["C", 1.0, 0.5, 0.1818], ["C", 0.1667, 0.8333, 0.1818], ["C", 0.0, 0.0, 0.1818], ["C", 0.1667, 0.3333, 0.1818], ["C", 0.3333, 0.6667, 0.1818], ["C", 0.3333, 0.1667, 0.1818], ["C", 0.5, 0.5, 0.1818], ["C", 0.6667, 0.8333, 0.1818], ["C", 0.5, 1.0, 0.1818], ["C", 0.6667, 0.3333, 0.1818], ["C", 0.8333, 0.6667, 0.1818], ["C", 0.8333, 0.1667, 0.1818], ["Si", 1.0, 0.5, 0.2239], ["Si", 0.1667, 0.8333, 0.2239], ["Si", 0.0, 0.0, 0.2239], ["Si", 0.1667, 0.3333, 0.2239], ["Si", 0.3333, 0.6667, 0.2239], ["Si", 0.3333, 0.1667, 0.2239], ["Si", 0.5, 0.5, 0.2239], ["Si", 0.6667, 0.8333, 0.2239], ["Si", 0.5, 1.0, 0.2239], ["Si", 0.6667, 0.3333, 0.2239], ["Si", 0.8333, 0.6667, 0.2239], ["Si", 0.8333, 0.1667, 0.2239], ["C", 0.1667, 0.6667, 0.2379], ["C", 0.3333, 0.0, 0.2379], ["C", 0.1667, 0.1667, 0.2379], ["C", 0.3333, 0.5, 0.2379], ["C", 0.5, 0.8333, 0.2379], ["C", 0.5, 0.3333, 0.2379], ["C", 0.6667, 0.6667, 0.2379], ["C", 0.8333, 0.0, 0.2379], ["C", 0.6667, 0.1667, 0.2379], ["C", 0.8333, 0.5, 0.2379], ["C", 0.0, 0.8333, 0.2379], ["C", 0.0, 0.3333, 0.2379], ["H", 0.1667, 0.6667, 0.2617], ["H", 0.3333, 0.0, 0.2617], ["H", 0.1667, 0.1667, 0.2617], ["H", 0.3333, 0.5, 0.2617], ["H", 0.5, 0.8333, 0.2617], ["H", 0.5, 0.3333, 0.2617], ["H", 0.6667, 0.6667, 0.2617], ["H", 0.8333, 0.0, 0.2617], ["H", 0.6667, 0.1667, 0.2617], ["H", 0.8333, 0.5, 0.2617], ["H", 0.0, 0.8333, 0.2617], ["H", 0.0, 0.3333, 0.2617], ["O", 0.5956, 0.161, 0.9125], ["O", 0.0125, 0.6597, 0.7547], ["O", 0.0496, 0.5799, 0.8176], ["Si", 0.2557, 0.5864, 0.7172], ["Al", 0.4313, 0.8192, 0.8759], ["Si", 0.5217, 0.143, 0.8805], ["N", 0.2033, 0.1411, 0.7577], ["N", 0.0237, 0.8766, 0.7253], ["Si", 0.5619, 0.7345, 0.7284], ["N", 0.0234, 0.5167, 0.6446], ["N", 0.2406, 0.6976, 0.8628], ["O", 0.8401, 0.2802, 0.8207], ["Si", 0.0804, 0.7449, 0.7241], ["Si", 0.9089, 0.7273, 0.8756], ["N", 0.0444, 0.0552, 0.8112], ["N", 0.327, 0.6877, 0.9619], ["O", 0.8556, 0.2972, 0.6772], ["Si", 0.1958, 0.1429, 0.7949], ["O", 0.7451, 0.6781, 0.8642], ["N", 0.3642, 0.2029, 0.958], ["O", 0.537, 0.7563, 0.8571], ["O", 0.9657, 0.2378, 0.8909], ["O", 0.503, 0.5403, 0.6472], ["N", 0.6459, 0.8498, 0.962], ["Si", 0.4724, 0.6588, 0.6635], ["O", 0.8147, 0.4604, 0.7875], ["O", 0.9492, 0.5977, 0.8763], ["Al", 0.6599, 0.2978, 0.7296], ["Si", 0.2051, 0.4523, 0.7815], ["Si", 0.7362, 0.0391, 0.7307], ["O", 0.7017, 0.3585, 0.6407], ["O", 0.0188, 0.0125, 0.6444], ["N", 0.2977, 0.1144, 0.7125], ["Si", 0.0047, 0.7665, 0.9386], ["N", 0.1581, 0.3231, 0.9593], ["O", 0.8287, 0.1481, 0.963], ["Si", 0.0298, 0.3887, 0.6674], ["Si", 0.4028, 0.1228, 0.6846], ["Si", 0.1657, 0.6133, 0.9419], ["N", 0.5565, 0.5651, 0.8165], ["O", 0.6663, 0.3601, 0.9645], ["O", 0.8687, 0.6641, 0.6441], ["Si", 0.6862, 0.1643, 0.8348], ["Si", 0.2732, 0.2783, 0.9441], ["Al", 0.5348, 0.2609, 0.9319], ["N", 0.8618, 0.0004, 0.744], ["N", 0.2511, 0.3011, 0.9089], ["N", 0.5556, 0.8907, 0.7349], ["O", 0.2989, 0.8301, 0.8067], ["O", 0.5424, 0.6632, 0.7613], ["N", 0.2452, 0.7414, 0.7246], ["O", 0.0833, 0.141, 0.6963], ["O", 0.4244, 0.2187, 0.8898], ["Si", 0.3631, 0.1514, 0.7476], ["Si", 0.8436, 0.0788, 0.8822], ["O", 0.2746, 0.3442, 0.7954], ["O", 0.4079, 0.9719, 0.6948], ["Si", 0.8042, 0.9937, 0.9488], ["N", 0.1234, 0.7259, 0.922], ["N", 0.3098, 0.1584, 0.6531], ["O", 0.6346, 0.8266, 0.6484], ["O", 0.7216, 0.0743, 0.8593], ["Si", 0.3016, 0.2552, 0.878], ["Si", 0.1079, 0.6287, 0.8896], ["O", 0.2594, 0.5055, 0.7476], ["Si", 0.65, 0.6849, 0.7889], ["Si", 0.3987, 0.9988, 0.7985], ["Si", 0.6886, 0.2477, 0.6662], ["Si", 0.0105, 0.6625, 0.6583], ["O", 0.8971, 0.9854, 0.8636], ["O", 0.4392, 0.984, 0.8666], ["O", 0.7669, 0.4849, 0.7308], ["O", 0.739, 0.0197, 0.6935], ["O", 0.9458, 0.984, 0.9622], ["O", 0.0169, 0.8394, 0.8506], ["Si", 0.6794, 0.5198, 0.9495], ["Si", 0.648, 0.7162, 0.8426], ["O", 0.7118, 0.7476, 0.7154], ["O", 0.1252, 0.8656, 0.9649], ["O", 0.0058, 0.66, 0.6935], ["O", 0.3344, 0.1093, 0.8024], ["O", 0.9333, 0.8001, 0.9092], ["Si", 0.8552, 0.8463, 0.737], ["N", 0.4309, 0.6427, 0.7007], ["N", 0.2881, 0.5657, 0.8111], ["O", 0.182, 0.1083, 0.8637], ["O", 0.0281, 0.5173, 0.9648], ["O", 0.4884, 0.9815, 0.9633], ["O", 0.0326, 0.3878, 0.7803], ["O", 0.7842, 0.9919, 0.9135], ["O", 0.3838, 0.9977, 0.7575], ["Si", 0.4842, 0.8362, 0.9479], ["O", 0.3477, 0.384, 0.8532], ["O", 0.3488, 0.6727, 0.6452], ["N", 0.1444, 0.5162, 0.9106], ["O", 0.5211, 0.2785, 0.7537], ["O", 0.1269, 0.4714, 0.6964], ["Si", 0.1252, 0.0666, 0.724], ["O", 0.8336, 0.112, 0.6403], ["Si", 0.1413, 0.1595, 0.6622], ["Si", 0.9346, 0.4272, 0.8028], ["Si", 0.2216, 0.6741, 0.8263], ["O", 0.7333, 0.1852, 0.7377], ["O", 0.4703, 0.8267, 0.9132], ["Si", 0.0353, 1.0, 0.8456], ["Si", 0.8403, 0.5677, 0.7605], ["O", 0.1511, 0.8098, 0.645], ["O", 0.6259, 0.4471, 0.918], ["O", 0.5371, 0.5197, 0.9646], ["O", 0.6207, 0.2482, 0.8532], ["O", 0.5673, 0.0693, 0.8079], ["O", 0.7946, 0.6987, 0.7674], ["Al", 0.1015, 0.3366, 0.9163], ["Si", 0.376, 0.4732, 0.823], ["N", 0.8427, 0.6616, 0.9604], ["Si", 0.693, 0.0024, 0.6602], ["Si", 0.4053, 0.9031, 0.7273], ["N", 0.128, 0.3109, 0.6489], ["N", 0.5791, 0.2496, 0.6918], ["O", 0.7291, 0.8185, 0.8122], ["N", 0.5789, 0.0628, 0.6482]]}, "structure_after_r2scan": {"lattice_angstrom": [[9.228, 5.328, 0.0], [-9.228, 5.328, 0.0], [0.0, 0.0, 44.988]], "sites_fractional": [["Si", 0.003, 0.4976, 0.6073], ["Si", 0.1684, 0.8303, 0.6096], ["Si", 0.0029, 0.9971, 0.6084], ["Si", 0.1604, 0.3287, 0.6109], ["Si", 0.3337, 0.6666, 0.6087], ["Si", 0.3319, 0.1633, 0.614], ["Si", 0.4993, 0.5008, 0.6108], ["Si", 0.6645, 0.8279, 0.6079], ["Si", 0.5151, 0.012, 0.6113], ["Si", 0.6746, 0.338, 0.6062], ["Si", 0.8407, 0.6649, 0.6087], ["Si", 0.834, 0.1561, 0.6062], ["C", 0.1702, 0.6668, 0.5943], ["C", 0.3388, 0.0009, 0.5986], ["C", 0.17, 0.1672, 0.5963], ["C", 0.3315, 0.4973, 0.5963], ["C", 0.5021, 0.8362, 0.596], ["C", 0.4992, 0.3325, 0.5977], ["C", 0.669, 0.6637, 0.5967], ["C", 0.8332, 0.9897, 0.5935], ["C", 0.6727, 0.1695, 0.5934], ["C", 0.8387, 0.5022, 0.5931], ["C", 0.004, 0.8331, 0.5947], ["C", 0.9988, 0.3286, 0.5948], ["Si", 0.1675, 0.667, 0.5529], ["Si", 0.3345, 0.0005, 0.5545], ["Si", 0.1683, 0.1674, 0.5539], ["Si", 0.3323, 0.4985, 0.5537], ["Si", 0.5001, 0.8346, 0.5534], ["Si", 0.4982, 0.3328, 0.5542], ["Si", 0.6674, 0.6663, 0.5534], ["Si", 0.833, 0.9973, 0.5522], ["Si", 0.6675, 0.1669, 0.5524], ["Si", 0.8347, 0.5007, 0.5522], ["Si", 0.0007, 0.8333, 0.5531], ["Si", 0.9998, 0.3326, 0.5528], ["C", 0.1667, 0.5, 0.5393], ["C", 0.3333, 0.8333, 0.5393], ["C", 0.1667, 1.0, 0.5393], ["C", 0.3333, 0.3333, 0.5393], ["C", 0.5, 0.6667, 0.5393], ["C", 0.5, 0.1667, 0.5393], ["C", 0.6667, 0.5, 0.5393], ["C", 0.8333, 0.8333, 0.5393], ["C", 0.6667, 1.0, 0.5393], ["C", 0.8333, 0.3333, 0.5393], ["C", 0.0, 0.6667, 0.5393], ["C", 0.0, 0.1667, 0.5393], ["Si", 0.1667, 0.5, 0.4972], ["Si", 0.3333, 0.8333, 0.4972], ["Si", 0.1667, 1.0, 0.4972], ["Si", 0.3333, 0.3333, 0.4972], ["Si", 0.5, 0.6667, 0.4972], ["Si", 0.5, 0.1667, 0.4972], ["Si", 0.6667, 0.5, 0.4972], ["Si", 0.8333, 0.8333, 0.4972], ["Si", 0.6667, 1.0, 0.4972], ["Si", 0.8333, 0.3333, 0.4972], ["Si", 0.0, 0.6667, 0.4972], ["Si", 0.0, 0.1667, 0.4972], ["C", 0.1667, 0.6667, 0.4832], ["C", 0.3333, 0.0, 0.4832], ["C", 0.1667, 0.1667, 0.4832], ["C", 0.3333, 0.5, 0.4832], ["C", 0.5, 0.8333, 0.4832], ["C", 0.5, 0.3333, 0.4832], ["C", 0.6667, 0.6667, 0.4832], ["C", 0.8333, 0.0, 0.4832], ["C", 0.6667, 0.1667, 0.4832], ["C", 0.8333, 0.5, 0.4832], ["C", 0.0, 0.8333, 0.4832], ["C", 0.0, 0.3333, 0.4832], ["Si", 0.1667, 0.6667, 0.4412], ["Si", 0.3333, 0.0, 0.4412], ["Si", 0.1667, 0.1667, 0.4412], ["Si", 0.3333, 0.5, 0.4412], ["Si", 0.5, 0.8333, 0.4412], ["Si", 0.5, 0.3333, 0.4412], ["Si", 0.6667, 0.6667, 0.4412], ["Si", 0.8333, 0.0, 0.4412], ["Si", 0.6667, 0.1667, 0.4412], ["Si", 0.8333, 0.5, 0.4412], ["Si", 0.0, 0.8333, 0.4412], ["Si", 0.0, 0.3333, 0.4412], ["C", 1.0, 0.5, 0.4274], ["C", 0.1667, 0.8333, 0.4274], ["C", 0.0, 0.0, 0.4274], ["C", 0.1667, 0.3333, 0.4274], ["C", 0.3333, 0.6667, 0.4274], ["C", 0.3333, 0.1667, 0.4274], ["C", 0.5, 0.5, 0.4274], ["C", 0.6667, 0.8333, 0.4274], ["C", 0.5, 1.0, 0.4274], ["C", 0.6667, 0.3333, 0.4274], ["C", 0.8333, 0.6667, 0.4274], ["C", 0.8333, 0.1667, 0.4274], ["Si", 1.0, 0.5, 0.3853], ["Si", 0.1667, 0.8333, 0.3853], ["Si", 0.0, 0.0, 0.3853], ["Si", 0.1667, 0.3333, 0.3853], ["Si", 0.3333, 0.6667, 0.3853], ["Si", 0.3333, 0.1667, 0.3853], ["Si", 0.5, 0.5, 0.3853], ["Si", 0.6667, 0.8333, 0.3853], ["Si", 0.5, 1.0, 0.3853], ["Si", 0.6667, 0.3333, 0.3853], ["Si", 0.8333, 0.6667, 0.3853], ["Si", 0.8333, 0.1667, 0.3853], ["C", 0.1667, 0.6667, 0.3713], ["C", 0.3333, 0.0, 0.3713], ["C", 0.1667, 0.1667, 0.3713], ["C", 0.3333, 0.5, 0.3713], ["C", 0.5, 0.8333, 0.3713], ["C", 0.5, 0.3333, 0.3713], ["C", 0.6667, 0.6667, 0.3713], ["C", 0.8333, 0.0, 0.3713], ["C", 0.6667, 0.1667, 0.3713], ["C", 0.8333, 0.5, 0.3713], ["C", 0.0, 0.8333, 0.3713], ["C", 0.0, 0.3333, 0.3713], ["H", 0.1667, 0.6667, 0.3475], ["H", 0.3333, 0.0, 0.3475], ["H", 0.1667, 0.1667, 0.3475], ["H", 0.3333, 0.5, 0.3475], ["H", 0.5, 0.8333, 0.3475], ["H", 0.5, 0.3333, 0.3475], ["H", 0.6667, 0.6667, 0.3475], ["H", 0.8333, 0.0, 0.3475], ["H", 0.6667, 0.1667, 0.3475], ["H", 0.8333, 0.5, 0.3475], ["H", 0.0, 0.8333, 0.3475], ["H", 0.0, 0.3333, 0.3475], ["Si", 0.0022, 0.5022, 0.001], ["Si", 0.1577, 0.8396, 0.9998], ["Si", 0.988, 0.9963, 0.9993], ["Si", 0.1604, 0.3297, 0.9975], ["Si", 0.3269, 0.6673, 0.0005], ["Si", 0.3376, 0.1716, 0.9976], ["Si", 0.5031, 0.5044, 0.0009], ["Si", 0.6586, 0.8325, 0.001], ["Si", 0.4939, 0.9951, 0.9997], ["Si", 0.6651, 0.3353, 0.0014], ["Si", 0.8356, 0.6682, 0.9999], ["Si", 0.8299, 0.1648, 0.9998], ["C", 0.1634, 0.6723, 0.0145], ["C", 0.3308, 0.0024, 0.0125], ["C", 0.1637, 0.1636, 0.0116], ["C", 0.33, 0.4985, 0.0125], ["C", 0.4939, 0.8311, 0.0153], ["C", 0.4988, 0.335, 0.0146], ["C", 0.6684, 0.6699, 0.0143], ["C", 0.8276, 0.9997, 0.015], ["C", 0.6626, 0.1657, 0.0127], ["C", 0.8335, 0.5001, 0.0142], ["C", 0.9936, 0.835, 0.0149], ["C", 0.9972, 0.332, 0.0134], ["Si", 0.1663, 0.6683, 0.056], ["Si", 0.3327, 0.0004, 0.0552], ["Si", 0.1662, 0.1657, 0.0548], ["Si", 0.3325, 0.4992, 0.0552], ["Si", 0.4987, 0.8327, 0.0564], ["Si", 0.4992, 0.3331, 0.0561], ["Si", 0.6676, 0.6677, 0.056], ["Si", 0.8325, 0.9997, 0.0562], ["Si", 0.6659, 0.1662, 0.0555], ["Si", 0.8335, 0.5002, 0.056], ["Si", 0.9982, 0.8334, 0.0562], ["Si", 0.9996, 0.3326, 0.0555], ["C", 0.1667, 0.5, 0.0698], ["C", 0.3333, 0.8333, 0.0698], ["C", 0.1667, 1.0, 0.0698], ["C", 0.3333, 0.3333, 0.0698], ["C", 0.5, 0.6667, 0.0698], ["C", 0.5, 0.1667, 0.0698], ["C", 0.6667, 0.5, 0.0698], ["C", 0.8333, 0.8333, 0.0698], ["C", 0.6667, 1.0, 0.0698], ["C", 0.8333, 0.3333, 0.0698], ["C", 0.0, 0.6667, 0.0698], ["C", 0.0, 0.1667, 0.0698], ["Si", 0.1667, 0.5, 0.1119], ["Si", 0.3333, 0.8333, 0.1119], ["Si", 0.1667, 1.0, 0.1119], ["Si", 0.3333, 0.3333, 0.1119], ["Si", 0.5, 0.6667, 0.1119], ["Si", 0.5, 0.1667, 0.1119], ["Si", 0.6667, 0.5, 0.1119], ["Si", 0.8333, 0.8333, 0.1119], ["Si", 0.6667, 1.0, 0.1119], ["Si", 0.8333, 0.3333, 0.1119], ["Si", 0.0, 0.6667, 0.1119], ["Si", 0.0, 0.1667, 0.1119], ["C", 0.1667, 0.6667, 0.126], ["C", 0.3333, 0.0, 0.126], ["C", 0.1667, 0.1667, 0.126], ["C", 0.3333, 0.5, 0.126], ["C", 0.5, 0.8333, 0.126], ["C", 0.5, 0.3333, 0.126], ["C", 0.6667, 0.6667, 0.126], ["C", 0.8333, 0.0, 0.126], ["C", 0.6667, 0.1667, 0.126], ["C", 0.8333, 0.5, 0.126], ["C", 0.0, 0.8333, 0.126], ["C", 0.0, 0.3333, 0.126], ["Si", 0.1667, 0.6667, 0.1679], ["Si", 0.3333, 0.0, 0.1679], ["Si", 0.1667, 0.1667, 0.1679], ["Si", 0.3333, 0.5, 0.1679], ["Si", 0.5, 0.8333, 0.1679], ["Si", 0.5, 0.3333, 0.1679], ["Si", 0.6667, 0.6667, 0.1679], ["Si", 0.8333, 0.0, 0.1679], ["Si", 0.6667, 0.1667, 0.1679], ["Si", 0.8333, 0.5, 0.1679], ["Si", 0.0, 0.8333, 0.1679], ["Si", 0.0, 0.3333, 0.1679], ["C", 1.0, 0.5, 0.1818], ["C", 0.1667, 0.8333, 0.1818], ["C", 0.0, 0.0, 0.1818], ["C", 0.1667, 0.3333, 0.1818], ["C", 0.3333, 0.6667, 0.1818], ["C", 0.3333, 0.1667, 0.1818], ["C", 0.5, 0.5, 0.1818], ["C", 0.6667, 0.8333, 0.1818], ["C", 0.5, 1.0, 0.1818], ["C", 0.6667, 0.3333, 0.1818], ["C", 0.8333, 0.6667, 0.1818], ["C", 0.8333, 0.1667, 0.1818], ["Si", 1.0, 0.5, 0.2239], ["Si", 0.1667, 0.8333, 0.2239], ["Si", 0.0, 0.0, 0.2239], ["Si", 0.1667, 0.3333, 0.2239], ["Si", 0.3333, 0.6667, 0.2239], ["Si", 0.3333, 0.1667, 0.2239], ["Si", 0.5, 0.5, 0.2239], ["Si", 0.6667, 0.8333, 0.2239], ["Si", 0.5, 1.0, 0.2239], ["Si", 0.6667, 0.3333, 0.2239], ["Si", 0.8333, 0.6667, 0.2239], ["Si", 0.8333, 0.1667, 0.2239], ["C", 0.1667, 0.6667, 0.2379], ["C", 0.3333, 0.0, 0.2379], ["C", 0.1667, 0.1667, 0.2379], ["C", 0.3333, 0.5, 0.2379], ["C", 0.5, 0.8333, 0.2379], ["C", 0.5, 0.3333, 0.2379], ["C", 0.6667, 0.6667, 0.2379], ["C", 0.8333, 0.0, 0.2379], ["C", 0.6667, 0.1667, 0.2379], ["C", 0.8333, 0.5, 0.2379], ["C", 0.0, 0.8333, 0.2379], ["C", 0.0, 0.3333, 0.2379], ["H", 0.1667, 0.6667, 0.2617], ["H", 0.3333, 0.0, 0.2617], ["H", 0.1667, 0.1667, 0.2617], ["H", 0.3333, 0.5, 0.2617], ["H", 0.5, 0.8333, 0.2617], ["H", 0.5, 0.3333, 0.2617], ["H", 0.6667, 0.6667, 0.2617], ["H", 0.8333, 0.0, 0.2617], ["H", 0.6667, 0.1667, 0.2617], ["H", 0.8333, 0.5, 0.2617], ["H", 0.0, 0.8333, 0.2617], ["H", 0.0, 0.3333, 0.2617], ["O", 0.5934, 0.1535, 0.9134], ["O", 0.0046, 0.6418, 0.7552], ["O", 0.0397, 0.5568, 0.8188], ["Si", 0.2476, 0.5709, 0.7177], ["Al", 0.425, 0.8033, 0.8764], ["Si", 0.5172, 0.1294, 0.8815], ["N", 0.1941, 0.1207, 0.7579], ["N", 0.0148, 0.8596, 0.7261], ["Si", 0.5536, 0.7158, 0.7291], ["N", 0.0191, 0.5093, 0.6453], ["N", 0.234, 0.6836, 0.8631], ["O", 0.8315, 0.2583, 0.8208], ["Si", 0.0716, 0.7282, 0.7247], ["Si", 0.9005, 0.7092, 0.8759], ["N", 0.0382, 0.0439, 0.8124], ["N", 0.3264, 0.6826, 0.9624], ["O", 0.849, 0.289, 0.678], ["Si", 0.1872, 0.1254, 0.7951], ["O", 0.735, 0.6599, 0.8656], ["N", 0.3617, 0.197, 0.9584], ["O", 0.5261, 0.7342, 0.8579], ["O", 0.9556, 0.2304, 0.8907], ["O", 0.4989, 0.5324, 0.6474], ["N", 0.6449, 0.8471, 0.9628], ["Si", 0.4659, 0.6478, 0.6641], ["O", 0.8069, 0.441, 0.7881], ["O", 0.9419, 0.5804, 0.8777], ["Al", 0.6514, 0.2804, 0.7305], ["Si", 0.1974, 0.4343, 0.7819], ["Si", 0.7263, 0.0209, 0.7314], ["O", 0.695, 0.3519, 0.6416], ["O", 0.0143, 0.0058, 0.6446], ["N", 0.2901, 0.094, 0.7129], ["Si", 0.0032, 0.7577, 0.9386], ["N", 0.1547, 0.314, 0.9594], ["O", 0.828, 0.1435, 0.9634], ["Si", 0.023, 0.3796, 0.6678], ["Si", 0.3968, 0.1086, 0.6848], ["Si", 0.1659, 0.6056, 0.9422], ["N", 0.5468, 0.5439, 0.8174], ["O", 0.6633, 0.3555, 0.9646], ["O", 0.8648, 0.658, 0.6446], ["Si", 0.678, 0.1429, 0.8352], ["Si", 0.2579, 0.2561, 0.9439], ["Al", 0.531, 0.2556, 0.9317], ["N", 0.8495, 0.9804, 0.7448], ["N", 0.2293, 0.2687, 0.9086], ["N", 0.5466, 0.8718, 0.7352], ["O", 0.2887, 0.8092, 0.8067], ["O", 0.5357, 0.647, 0.7623], ["N", 0.2368, 0.7258, 0.7249], ["O", 0.0797, 0.1274, 0.6968], ["O", 0.4219, 0.2086, 0.8907], ["Si", 0.3541, 0.1305, 0.7483], ["Si", 0.841, 0.0677, 0.8825], ["O", 0.2674, 0.3259, 0.7952], ["O", 0.4037, 0.9575, 0.6948], ["Si", 0.8029, 0.9888, 0.9494], ["N", 0.1216, 0.7166, 0.9222], ["N", 0.305, 0.1496, 0.6536], ["O", 0.6323, 0.8206, 0.6485], ["O", 0.7145, 0.0524, 0.8594], ["Si", 0.2907, 0.231, 0.878], ["Si", 0.1034, 0.6159, 0.8902], ["O", 0.2527, 0.4906, 0.7481], ["Si", 0.6417, 0.6646, 0.7899], ["Si", 0.3886, 0.9778, 0.7989], ["Si", 0.6822, 0.2397, 0.6667], ["Si", 0.0052, 0.6543, 0.6587], ["O", 0.9024, 0.9768, 0.8659], ["O", 0.4329, 0.9694, 0.8682], ["O", 0.7593, 0.4667, 0.7316], ["O", 0.7322, 0.0074, 0.694], ["O", 0.9444, 0.9792, 0.9629], ["O", 0.0028, 0.8168, 0.8498], ["Si", 0.6776, 0.5151, 0.9494], ["Si", 0.6373, 0.6944, 0.8435], ["O", 0.7028, 0.7275, 0.716], ["O", 0.1227, 0.858, 0.9649], ["O", 0.9972, 0.6453, 0.6939], ["O", 0.3246, 0.0884, 0.8022], ["O", 0.9305, 0.7877, 0.909], ["Si", 0.8462, 0.8288, 0.7372], ["N", 0.4226, 0.6263, 0.7011], ["N", 0.2783, 0.5446, 0.8119], ["O", 0.1843, 0.079, 0.8633], ["O", 0.0296, 0.5132, 0.9654], ["O", 0.4846, 0.9741, 0.9636], ["O", 0.0249, 0.3686, 0.7806], ["O", 0.7838, 0.9848, 0.9142], ["O", 0.3764, 0.9787, 0.7576], ["Si", 0.4828, 0.83, 0.9482], ["O", 0.3319, 0.3605, 0.8534], ["O", 0.3461, 0.667, 0.6456], ["N", 0.1434, 0.5064, 0.9114], ["O", 0.5114, 0.2592, 0.7542], ["O", 0.1165, 0.4548, 0.6975], ["Si", 0.1188, 0.049, 0.724], ["O", 0.8296, 0.1065, 0.6409], ["Si", 0.137, 0.1511, 0.6626], ["Si", 0.9261, 0.406, 0.8032], ["Si", 0.2124, 0.6543, 0.8269], ["O", 0.7218, 0.1659, 0.7386], ["O", 0.4689, 0.8169, 0.9135], ["Si", 0.0309, 0.9815, 0.846], ["Si", 0.8327, 0.5492, 0.7612], ["O", 0.1459, 0.8023, 0.6457], ["O", 0.6222, 0.4416, 0.9181], ["O", 0.5393, 0.5182, 0.9651], ["O", 0.6165, 0.2301, 0.8537], ["O", 0.556, 0.0471, 0.8088], ["O", 0.7861, 0.6787, 0.7684], ["Al", 0.0938, 0.3245, 0.916], ["Si", 0.366, 0.4518, 0.8234], ["N", 0.8418, 0.6556, 0.9605], ["Si", 0.6891, 0.9951, 0.6606], ["Si", 0.398, 0.8858, 0.7271], ["N", 0.1232, 0.303, 0.6495], ["N", 0.5715, 0.2365, 0.6926], ["O", 0.7213, 0.7977, 0.8133], ["N", 0.5758, 0.056, 0.6487]]}, "definitions": "The barrier for holes is the channel's valence edge less the insulator's, and that for electrons is the insulator's conduction edge less the channel's. By our own rule, the glass's valence edge passes over one filled level for every 20 anions, which in oxides usually puts it 0.2 to 0.7 eV under the highest, and with nitrogen can put it further. Its conduction edge passes over up to as many empty levels that are spread over fewer than ten atoms.", "run_times": ["r²SCAN and HSE06 on the channel's crystal (8 atoms): 8 s on 16 vCPUs (Intel Xeon).", "melt, quench and vibrations of the glass with PET-MAD, 6 runs (121 atoms): 1,968 to 2,342 s each on 4 vCPUs (AMD EPYC).", "r²SCAN relaxation of the glass in the DFT code, 6 runs (121 atoms): 79 to 375 s each on 16 vCPUs (AMD EPYC, Intel Xeon).", "levels of the glass in the DFT code, once with HSE06 and twice with dielectric-dependent PBE0, 6 runs (121 atoms): 205 to 461 s each on 16 vCPUs (AMD EPYC, Intel Xeon).", "melt and quench of the insulator on the channel with PET-MAD, 10 runs (289 atoms): 1,358 to 1,870 s each on 16 vCPUs (AMD EPYC).", "r²SCAN relaxation of the stack in the DFT code, 10 runs (385 atoms): 147 to 444 s each on 16 vCPUs (AMD EPYC, Intel Xeon)."]}